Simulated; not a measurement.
{"formula": "Ba2Ag4In3Ga", "space_group": "P-4m2", "property": "plasma frequency and Fermi velocity", "method": {"name": "r²SCAN", "program": "The DFT code and BoltzTraP2 26.3.1", "known_error": "In our tests on 28 metals, its plasma frequencies missed the measured ones by 13% in the median and were mostly too high, most of all in the magnets Fe and FeSn, at 1.7 and 2.6 times the measured."}, "notes": ["BoltzTraP2 interpolated the bands from 216 irreducible k-points. The sums over the Fermi surface are at 300 K, without spin–orbit coupling. The plasma frequency is Drude's, unscreened. All electrons are taken to have one mean free path λ, which isn't calculated. Correlations that make electrons heavier are left out."], "values": {"plasma_frequency_eV": 4.37, "rms_fermi_velocity_1e5_m_per_s": 5.59, "resistivity_times_mean_free_path_1e-16_ohm_m2": 15.5, "lowest_plasma_frequency_eV": 3.35, "highest_plasma_frequency_eV": 4.8, "resistivity_times_mean_free_path_along_best_axis_1e-16_ohm_m2": 12.4, "resistivity_times_mean_free_path_along_worst_axis_1e-16_ohm_m2": 30.8}, "structure": {"cell": {"a": 4.838, "c": 11.206}, "sites": [["Ba", "2g", 0, 0.5, 0.2525], ["Ag", "1a", 0, 0, 0], ["Ag", "1b", 0.5, 0.5, 0], ["Ag", "2g", 0, 0.5, 0.6244], ["In", "1c", 0.5, 0.5, 0.5], ["In", "2g", 0, 0.5, 0.8763], ["Ga", "1d", 0, 0, 0.5]], "relaxed_in": "r²SCAN", "starting_structure": "a calculated one from the Alexandria database"}, "ground_state": {"method": "r²SCAN", "program": "dft", "energy_above_hull_meV_per_atom": 63, "magnetic_order": "none"}, "notes_on_the_results": {"notes": ["The plasma frequency is 4.80 eV in the ab plane and 3.35 along c, with a root mean square of 4.37. On their own k-mesh, these sums have 0.61 states per eV and atom at the Fermi level.", "The resistivity times λ is 12.4 × 10⁻¹⁶ Ω m² in the ab plane and 30.8 along c, with a harmonic mean of 15.5."]}, "run_times": {"this_property": ["r²SCAN single point with band energies (10 atoms, 192 k-points, bands at 40 k-points): 27 s on 4 vCPUs (AMD EPYC).", "r²SCAN single point with band energies, 4 runs (10 atoms, 192 k-points): from 8 s (bands at 90 k-points) to 48 s (bands at 320 k-points) on 16 vCPUs (AMD EPYC), summing to 1.9 min.", "BoltzTraP2, band interpolation and Boltzmann transport, 3 runs (10 atoms): from 4 s (7 bands, 40 irreducible k-points) to 6 s (8 bands, 216 irreducible k-points) on 4 vCPUs (AMD EPYC), summing to 16 s.", "Together these used 34 vCPU-minutes."]}}